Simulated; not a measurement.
{"formula": "HfRh5Zn2", "space_group": "I4/mmm", "property": "orbital make-up of the electronic states", "method": {"name": "r²SCAN, with Löwdin's projections of the states", "program": "our DFT code", "known_error": "In our tests on 61 crystals, our DFT code and VASP agreed within 0.05 eV on a centre and 1 point on a share nine times in ten, but another choice of orbitals often changes a share by 10 to 60% of itself, and typically moves a centre by 0.1 eV, or by 0.3 for an early metal's d and 0.7 for a metal's p."}, "notes": ["Our DFT code projects the states on free atoms' orbitals, made orthogonal by Löwdin's method, and our own script averages over energy, so counts and shares are approximate.", "A shell's centre is the mean energy of the middle 80% of its filled states, over all its element's atoms, and its marks are the means around their 10% and 90% points. Its count includes its share of the bonds, so a formally empty shell has one too.", "In our tests against measurement (in arXiv:1505.05245 and arXiv:2007.11150), r²SCAN put the d states of Zn and Cd 1.6 to 3.2 eV too high.", "Energies are from the Fermi level, and states are counted down to −12 eV, or −17 for Hf 5d and Zn 3d. A shell may have gaps between its marks, so its centre is a mean and needn't be a level. Weight in a distant band can pull a mark far out, and the centre too.", "Densities of states are of both spins, and are converged to about 5%, except beside narrow peaks and in dips. Those at the Fermi level are averaged over about 0.1 eV, so beside a steep edge they take in its tail.", "The rest of the states lies in shells that aren't named, such as most elements' outer s, or in no orbital, as between the atoms. Most metals' empty p shells aren't projected on, so their neighbours' counts and shares take in part of that weight.", "These states are calculated without spin–orbit coupling, which would split Hf 5d."], "values": {"filled_shells": {"Hf 5d": {"electrons_per_atom": 2.8, "centre_eV": -2.92, "lower_mark_eV": -4.8, "upper_mark_eV": -0.8}, "Rh 4d": {"electrons_per_atom": 8.4, "centre_eV": -2.47, "lower_mark_eV": -4.6, "upper_mark_eV": -0.7}, "Zn 3d": {"electrons_per_atom": 10.0, "centre_eV": -7.01, "lower_mark_eV": -7.4, "upper_mark_eV": -6.1}}, "states_at_the_fermi_level_per_eV_per_atom": 0.45, "mean_states_per_eV_per_atom_in_ranges_from_the_fermi_level": {"−1.5 to 0 eV": 1.15, "−0.3 to 0 eV": 0.51, "0 to 0.3 eV": 0.56, "0 to 1.5 eV": 0.47}, "shares_at_the_fermi_level_percent": {"Rh 4d": 74, "Hf 5d": 7, "Zn 3d": 1, "the rest": 18}, "states_at_the_fermi_level_per_eV_per_atom_of_its_element": {"Hf 5d": 0.25, "Rh 4d": 0.54, "Zn 3d": 0.015}}, "structure": {"cell": {"a": 4.027, "c": 14.009}, "sites": [["Hf", "2a", 0, 0, 0], ["Rh", "2b", 0, 0, 0.5], ["Rh", "8g", 0, 0.5, 0.1328], ["Zn", "4e", 0, 0, 0.2498]], "relaxed_in": "r²SCAN", "starting_structure": "a calculated one from the Alexandria database"}, "ground_state": {"method": "r²SCAN", "program": "our DFT code", "energy_above_hull_meV_per_atom": 18, "magnetic_order": "none"}, "notes_on_the_results": {"notes": ["Within 1.5 eV of the Fermi level the density of states, per eV and atom and averaged over about 0.1 eV, is highest (1.81) at the lower end of that range. Within 1.5 eV of the Fermi level it is lowest (0.29) at the upper end of that range."]}, "run_times": {"this_property": ["Our DFT code, r²SCAN single point with density of states (8 atoms, 9×9×9 k-mesh, 17×17×17 k-mesh for the density of states): 26 s on 16 vCPUs (AMD EPYC)."]}}